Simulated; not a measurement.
{"material": "amorphous Ge₀.₉Si₀.₁O₂ on 4H-SiC", "family": "amorphous insulators on GaN and silicon carbide", "design": {"channel": "4H-SiC", "host": "Ge", "guest": "Si", "share": 0.1, "nitrogen": 0}, "what": "one periodic stack of amorphous Ge₀.₉Si₀.₁O₂ and 4H-SiC(0001), with two interfaces", "formula": "C120Ge32H24O84Si124", "method": "Quenched from the melt with the learned potential PET-MAD, and partly relaxed in r²SCAN with the channel's inner planes held. The barriers use this stack's line-up, HSE06 edges for the channel, and dielectric-dependent PBE0 edges for the vibrating glass. The channel is two mirrored halves, whose backs are capped with hydrogen and face each other across a gap.", "check_against_measurements": {"summary": "Barriers for holes were compared with 18 photoemission values from three groups, mostly of simple oxides on GaN. A change of insulator within one group's values was 0.63 eV off, against 1.03 eV for predicting no change, but among the metal oxides alone it was hardly better than predicting no change. Barriers for electrons failed the same check (1.6 eV off, no better than no change), and oxynitrides, the interface's own dipole and the other properties are unchecked.", "properties": {"barrier for holes": {"bar": "missed, with an error in a change of 0.63 eV, where 0.5 was allowed and predicting no change gives 1.03", "least_change_taken_as_resolved": "0.65 eV"}}, "failed": {"barrier for electrons": "an error in a change of 1.63 eV, against a bar of 0.50 and 1.60 for predicting no change"}}, "known_limit": "Against 12 measured cases on GaN and SiC, ten of this method's conduction edges were within about 0.8 eV, as often high as low. MgO's was about 3 eV too low, and that of an oxide of Al and Ti 1.5 eV too high. So a change in the barrier for electrons between insulators was no better than predicting none.", "caveats": ["By our own rule, a cell is partly crystallised if its cations' strongest Bragg peak is over half a perfect crystal's. Glassy ones have 0.15 to 0.4 of it, and some lie between.", "The hybrid's gaps of these glasses can miss those of real films by about 2 eV either way. Silica's is 9.9 eV against a measured 8.9 (Afanas'ev and Stesmans, 2000), and MgO's barriers on GaN are 2.3 eV for holes and 0.1 for electrons, against a measured 1.2 and 2.8 (Supardan and colleagues, 2019)."], "quench_ps": 14.7, "partly_crystallised": false, "strongest_bragg_peak_of_the_cations": 0.208, "barriers_ev": {"electrons": -0.236, "holes": 4.361}, "r2scan_gap_at_one_k_point_ev": 0.931, "largest_force_left_ev_angstrom": 0.039, "structure_from_learned_potential": {"lattice_angstrom": [[9.228, 5.328, 0.0], [-9.228, 5.328, 0.0], [0.0, 0.0, 46.673]], "sites_fractional": [["Si", 0.9985, 0.5018, 0.5867], ["Si", 0.1557, 0.8353, 0.5899], ["Si", 0.9967, 0.0041, 0.5859], ["Si", 0.1687, 0.3427, 0.5871], ["Si", 0.338, 0.673, 0.5875], ["Si", 0.3414, 0.1792, 0.591], ["Si", 0.4954, 0.5066, 0.5882], ["Si", 0.6671, 0.838, 0.5846], ["Si", 0.4964, 0.998, 0.588], ["Si", 0.669, 0.3358, 0.5861], ["Si", 0.8302, 0.6715, 0.586], ["Si", 0.8333, 0.1701, 0.5842], ["C", 0.167, 0.6719, 0.5759], ["C", 0.3298, 0.0036, 0.5769], ["C", 0.17, 0.1725, 0.5757], ["C", 0.3327, 0.5059, 0.5727], ["C", 0.4997, 0.8368, 0.5727], ["C", 0.5027, 0.3406, 0.5748], ["C", 0.6633, 0.6691, 0.5733], ["C", 0.8327, 0.0045, 0.572], ["C", 0.6632, 0.1657, 0.5732], ["C", 0.8337, 0.5045, 0.5732], ["C", 0.9975, 0.8374, 0.5729], ["C", 0.9998, 0.3367, 0.5727], ["Si", 0.1668, 0.6679, 0.5341], ["Si", 0.3322, 0.0009, 0.5347], ["Si", 0.1683, 0.1679, 0.5342], ["Si", 0.3334, 0.5012, 0.5331], ["Si", 0.4995, 0.8336, 0.5328], ["Si", 0.5, 0.3345, 0.5339], ["Si", 0.6655, 0.6663, 0.5331], ["Si", 0.8333, 0.0007, 0.5322], ["Si", 0.6655, 0.1659, 0.5329], ["Si", 0.8333, 0.5008, 0.5331], ["Si", 0.0001, 0.834, 0.5331], ["Si", 0.0003, 0.3341, 0.5327], ["C", 0.1667, 0.5, 0.5198], ["C", 0.3333, 0.8333, 0.5198], ["C", 0.1667, 1.0, 0.5198], ["C", 0.3333, 0.3333, 0.5198], ["C", 0.5, 0.6667, 0.5198], ["C", 0.5, 0.1667, 0.5198], ["C", 0.6667, 0.5, 0.5198], ["C", 0.8333, 0.8333, 0.5198], ["C", 0.6667, 1.0, 0.5198], ["C", 0.8333, 0.3333, 0.5198], ["C", 0.0, 0.6667, 0.5198], ["C", 0.0, 0.1667, 0.5198], ["Si", 0.1667, 0.5, 0.4793], ["Si", 0.3333, 0.8333, 0.4793], ["Si", 0.1667, 1.0, 0.4793], ["Si", 0.3333, 0.3333, 0.4793], ["Si", 0.5, 0.6667, 0.4793], ["Si", 0.5, 0.1667, 0.4793], ["Si", 0.6667, 0.5, 0.4793], ["Si", 0.8333, 0.8333, 0.4793], ["Si", 0.6667, 1.0, 0.4793], ["Si", 0.8333, 0.3333, 0.4793], ["Si", 0.0, 0.6667, 0.4793], ["Si", 0.0, 0.1667, 0.4793], ["C", 0.1667, 0.6667, 0.4657], ["C", 0.3333, 0.0, 0.4657], ["C", 0.1667, 0.1667, 0.4657], ["C", 0.3333, 0.5, 0.4657], ["C", 0.5, 0.8333, 0.4657], ["C", 0.5, 0.3333, 0.4657], ["C", 0.6667, 0.6667, 0.4657], ["C", 0.8333, 0.0, 0.4657], ["C", 0.6667, 0.1667, 0.4657], ["C", 0.8333, 0.5, 0.4657], ["C", 0.0, 0.8333, 0.4657], ["C", 0.0, 0.3333, 0.4657], ["Si", 0.1667, 0.6667, 0.4253], ["Si", 0.3333, 0.0, 0.4253], ["Si", 0.1667, 0.1667, 0.4253], ["Si", 0.3333, 0.5, 0.4253], ["Si", 0.5, 0.8333, 0.4253], ["Si", 0.5, 0.3333, 0.4253], ["Si", 0.6667, 0.6667, 0.4253], ["Si", 0.8333, 0.0, 0.4253], ["Si", 0.6667, 0.1667, 0.4253], ["Si", 0.8333, 0.5, 0.4253], ["Si", 0.0, 0.8333, 0.4253], ["Si", 0.0, 0.3333, 0.4253], ["C", 1.0, 0.5, 0.4119], ["C", 0.1667, 0.8333, 0.4119], ["C", 0.0, 0.0, 0.4119], ["C", 0.1667, 0.3333, 0.4119], ["C", 0.3333, 0.6667, 0.4119], ["C", 0.3333, 0.1667, 0.4119], ["C", 0.5, 0.5, 0.4119], ["C", 0.6667, 0.8333, 0.4119], ["C", 0.5, 1.0, 0.4119], ["C", 0.6667, 0.3333, 0.4119], ["C", 0.8333, 0.6667, 0.4119], ["C", 0.8333, 0.1667, 0.4119], ["Si", 1.0, 0.5, 0.3714], ["Si", 0.1667, 0.8333, 0.3714], ["Si", 0.0, 0.0, 0.3714], ["Si", 0.1667, 0.3333, 0.3714], ["Si", 0.3333, 0.6667, 0.3714], ["Si", 0.3333, 0.1667, 0.3714], ["Si", 0.5, 0.5, 0.3714], ["Si", 0.6667, 0.8333, 0.3714], ["Si", 0.5, 1.0, 0.3714], ["Si", 0.6667, 0.3333, 0.3714], ["Si", 0.8333, 0.6667, 0.3714], ["Si", 0.8333, 0.1667, 0.3714], ["C", 0.1667, 0.6667, 0.3579], ["C", 0.3333, 0.0, 0.3579], ["C", 0.1667, 0.1667, 0.3579], ["C", 0.3333, 0.5, 0.3579], ["C", 0.5, 0.8333, 0.3579], ["C", 0.5, 0.3333, 0.3579], ["C", 0.6667, 0.6667, 0.3579], ["C", 0.8333, 0.0, 0.3579], ["C", 0.6667, 0.1667, 0.3579], ["C", 0.8333, 0.5, 0.3579], ["C", 0.0, 0.8333, 0.3579], ["C", 0.0, 0.3333, 0.3579], ["H", 0.1667, 0.6667, 0.3349], ["H", 0.3333, 0.0, 0.3349], ["H", 0.1667, 0.1667, 0.3349], ["H", 0.3333, 0.5, 0.3349], ["H", 0.5, 0.8333, 0.3349], ["H", 0.5, 0.3333, 0.3349], ["H", 0.6667, 0.6667, 0.3349], ["H", 0.8333, 0.0, 0.3349], ["H", 0.6667, 0.1667, 0.3349], ["H", 0.8333, 0.5, 0.3349], ["H", 0.0, 0.8333, 0.3349], ["H", 0.0, 0.3333, 0.3349], ["Si", 0.0012, 0.507, 0.9991], ["Si", 0.1674, 0.8382, 0.0024], ["Si", 0.0045, 0.0008, 0.9997], ["Si", 0.1627, 0.3294, 0.9985], ["Si", 0.3344, 0.6774, 0.9974], ["Si", 0.3353, 0.1682, 0.9995], ["Si", 0.4992, 0.5054, 0.9969], ["Si", 0.6697, 0.838, 0.0007], ["Si", 0.5032, 0.0029, 0.0014], ["Si", 0.6628, 0.3313, 0.9993], ["Si", 0.8312, 0.6657, 0.0001], ["Si", 0.8359, 0.1688, 0.0001], ["C", 0.1683, 0.6706, 0.0135], ["C", 0.3364, 0.0041, 0.0145], ["C", 0.1692, 0.167, 0.0135], ["C", 0.3312, 0.504, 0.0103], ["C", 0.501, 0.8355, 0.0137], ["C", 0.4989, 0.3378, 0.0123], ["C", 0.6653, 0.6675, 0.0129], ["C", 0.8384, 0.003, 0.0137], ["C", 0.6691, 0.169, 0.0138], ["C", 0.831, 0.4988, 0.013], ["C", 0.9976, 0.8334, 0.0141], ["C", 0.0011, 0.3384, 0.0128], ["Si", 0.1673, 0.6668, 0.0538], ["Si", 0.334, 0.0011, 0.0544], ["Si", 0.1673, 0.1667, 0.0537], ["Si", 0.333, 0.5009, 0.0524], ["Si", 0.4996, 0.8332, 0.0539], ["Si", 0.4996, 0.3346, 0.0532], ["Si", 0.6659, 0.6661, 0.0535], ["Si", 0.8346, 0.0005, 0.0539], ["Si", 0.6674, 0.1673, 0.054], ["Si", 0.8327, 0.4993, 0.0536], ["Si", 0.9991, 0.8335, 0.0542], ["Si", 0.0003, 0.3346, 0.0534], ["C", 0.1667, 0.5, 0.0673], ["C", 0.3333, 0.8333, 0.0673], ["C", 0.1667, 1.0, 0.0673], ["C", 0.3333, 0.3333, 0.0673], ["C", 0.5, 0.6667, 0.0673], ["C", 0.5, 0.1667, 0.0673], ["C", 0.6667, 0.5, 0.0673], ["C", 0.8333, 0.8333, 0.0673], ["C", 0.6667, 1.0, 0.0673], ["C", 0.8333, 0.3333, 0.0673], ["C", 0.0, 0.6667, 0.0673], ["C", 0.0, 0.1667, 0.0673], ["Si", 0.1667, 0.5, 0.1079], ["Si", 0.3333, 0.8333, 0.1079], ["Si", 0.1667, 1.0, 0.1079], ["Si", 0.3333, 0.3333, 0.1079], ["Si", 0.5, 0.6667, 0.1079], ["Si", 0.5, 0.1667, 0.1079], ["Si", 0.6667, 0.5, 0.1079], ["Si", 0.8333, 0.8333, 0.1079], ["Si", 0.6667, 1.0, 0.1079], ["Si", 0.8333, 0.3333, 0.1079], ["Si", 0.0, 0.6667, 0.1079], ["Si", 0.0, 0.1667, 0.1079], ["C", 0.1667, 0.6667, 0.1214], ["C", 0.3333, 0.0, 0.1214], ["C", 0.1667, 0.1667, 0.1214], ["C", 0.3333, 0.5, 0.1214], ["C", 0.5, 0.8333, 0.1214], ["C", 0.5, 0.3333, 0.1214], ["C", 0.6667, 0.6667, 0.1214], ["C", 0.8333, 0.0, 0.1214], ["C", 0.6667, 0.1667, 0.1214], ["C", 0.8333, 0.5, 0.1214], ["C", 0.0, 0.8333, 0.1214], ["C", 0.0, 0.3333, 0.1214], ["Si", 0.1667, 0.6667, 0.1619], ["Si", 0.3333, 0.0, 0.1619], ["Si", 0.1667, 0.1667, 0.1619], ["Si", 0.3333, 0.5, 0.1619], ["Si", 0.5, 0.8333, 0.1619], ["Si", 0.5, 0.3333, 0.1619], ["Si", 0.6667, 0.6667, 0.1619], ["Si", 0.8333, 0.0, 0.1619], ["Si", 0.6667, 0.1667, 0.1619], ["Si", 0.8333, 0.5, 0.1619], ["Si", 0.0, 0.8333, 0.1619], ["Si", 0.0, 0.3333, 0.1619], ["C", 1.0, 0.5, 0.1752], ["C", 0.1667, 0.8333, 0.1752], ["C", 0.0, 0.0, 0.1752], ["C", 0.1667, 0.3333, 0.1752], ["C", 0.3333, 0.6667, 0.1752], ["C", 0.3333, 0.1667, 0.1752], ["C", 0.5, 0.5, 0.1752], ["C", 0.6667, 0.8333, 0.1752], ["C", 0.5, 1.0, 0.1752], ["C", 0.6667, 0.3333, 0.1752], ["C", 0.8333, 0.6667, 0.1752], ["C", 0.8333, 0.1667, 0.1752], ["Si", 1.0, 0.5, 0.2158], ["Si", 0.1667, 0.8333, 0.2158], ["Si", 0.0, 0.0, 0.2158], ["Si", 0.1667, 0.3333, 0.2158], ["Si", 0.3333, 0.6667, 0.2158], ["Si", 0.3333, 0.1667, 0.2158], ["Si", 0.5, 0.5, 0.2158], ["Si", 0.6667, 0.8333, 0.2158], ["Si", 0.5, 1.0, 0.2158], ["Si", 0.6667, 0.3333, 0.2158], ["Si", 0.8333, 0.6667, 0.2158], ["Si", 0.8333, 0.1667, 0.2158], ["C", 0.1667, 0.6667, 0.2293], ["C", 0.3333, 0.0, 0.2293], ["C", 0.1667, 0.1667, 0.2293], ["C", 0.3333, 0.5, 0.2293], ["C", 0.5, 0.8333, 0.2293], ["C", 0.5, 0.3333, 0.2293], ["C", 0.6667, 0.6667, 0.2293], ["C", 0.8333, 0.0, 0.2293], ["C", 0.6667, 0.1667, 0.2293], ["C", 0.8333, 0.5, 0.2293], ["C", 0.0, 0.8333, 0.2293], ["C", 0.0, 0.3333, 0.2293], ["H", 0.1667, 0.6667, 0.2522], ["H", 0.3333, 0.0, 0.2522], ["H", 0.1667, 0.1667, 0.2522], ["H", 0.3333, 0.5, 0.2522], ["H", 0.5, 0.8333, 0.2522], ["H", 0.5, 0.3333, 0.2522], ["H", 0.6667, 0.6667, 0.2522], ["H", 0.8333, 0.0, 0.2522], ["H", 0.6667, 0.1667, 0.2522], ["H", 0.8333, 0.5, 0.2522], ["H", 0.0, 0.8333, 0.2522], ["H", 0.0, 0.3333, 0.2522], ["Ge", 0.3713, 0.9386, 0.7922], ["Ge", 0.9684, 0.052, 0.7935], ["Ge", 0.9146, 0.5709, 0.8051], ["O", 0.3405, 0.1538, 0.9637], ["O", 0.02, 0.0065, 0.9637], ["Ge", 0.8364, 0.0143, 0.6435], ["O", 0.8211, 0.2193, 0.8749], ["O", 0.5801, 0.1991, 0.9128], ["Ge", 0.6518, 0.8104, 0.7698], ["O", 0.0289, 0.7781, 0.9218], ["O", 0.616, 0.8546, 0.7355], ["O", 0.7024, 0.6601, 0.8452], ["O", 0.7254, 0.6961, 0.7653], ["O", 0.9981, 0.47, 0.8141], ["O", 0.0595, 0.239, 0.7967], ["O", 0.8277, 0.6582, 0.9652], ["O", 0.3682, 0.6859, 0.6228], ["O", 0.6747, 0.8578, 0.62], ["O", 0.6492, 0.7013, 0.9178], ["O", 0.4923, 0.7223, 0.6704], ["O", 0.9724, 0.8852, 0.8736], ["Si", 0.5129, 0.5451, 0.9271], ["O", 0.7642, 0.1817, 0.8175], ["O", 0.4596, 0.3454, 0.8357], ["O", 0.841, 0.1755, 0.6208], ["O", 0.2411, 0.0728, 0.8591], ["O", 0.3729, 0.2104, 0.6256], ["O", 0.0314, 0.0672, 0.7154], ["O", 0.0594, 0.1642, 0.8675], ["O", 0.8483, 0.4889, 0.9169], ["O", 0.5241, 0.118, 0.8524], ["Ge", 0.8372, 0.3319, 0.6376], ["Ge", 0.3154, 0.4887, 0.6449], ["O", 0.0693, 0.9987, 0.7728], ["O", 0.8696, 0.8734, 0.6668], ["O", 0.3334, 0.9718, 0.927], ["Ge", 0.7743, 0.6533, 0.7318], ["Ge", 0.285, 0.9881, 0.6889], ["O", 0.2601, 0.7113, 0.9045], ["Ge", 0.9821, 0.1585, 0.9449], ["O", 0.7119, 0.4115, 0.8672], ["Ge", 0.6438, 0.4733, 0.8405], ["O", 0.6836, 0.9948, 0.6629], ["O", 0.9668, 0.9925, 0.6202], ["Ge", 0.4878, 0.7877, 0.8338], ["O", 0.859, 0.0119, 0.9203], ["Ge", 0.72, 0.1292, 0.7825], ["O", 0.3586, 0.6426, 0.7191], ["O", 0.2019, 0.5334, 0.6669], ["O", 0.5466, 0.8945, 0.9173], ["Ge", 0.6753, 0.3841, 0.9043], ["O", 0.3198, 0.8473, 0.6801], ["O", 0.1178, 0.8245, 0.6246], ["Ge", 0.7655, 0.4772, 0.6821], ["Ge", 0.4934, 0.1476, 0.9464], ["Ge", 0.3955, 0.1572, 0.8386], ["O", 0.8529, 0.2799, 0.7645], ["Ge", 0.373, 0.8246, 0.9326], ["O", 0.4173, 0.1576, 0.6778], ["Ge", 0.2455, 0.6614, 0.6938], ["O", 0.6391, 0.3086, 0.9647], ["O", 0.841, 0.1595, 0.9655], ["O", 0.5377, 0.7498, 0.7989], ["O", 0.6682, 0.8424, 0.9666], ["O", 0.4985, 0.5159, 0.9618], ["Ge", 0.1254, 0.6473, 0.7543], ["Ge", 0.9389, 0.6213, 0.9426], ["Ge", 0.957, 0.7808, 0.646], ["O", 0.1236, 0.9661, 0.6718], ["O", 0.3359, 0.3624, 0.6672], ["Ge", 0.6898, 0.8728, 0.9301], ["O", 0.4746, 0.5126, 0.6226], ["O", 0.4907, 0.9768, 0.6229], ["O", 0.3629, 0.8389, 0.8223], ["O", 0.1419, 0.295, 0.9647], ["O", 0.9575, 0.6158, 0.7684], ["Ge", 0.6844, 0.1131, 0.8515], ["O", 0.8892, 0.9356, 0.8213], ["O", 0.5411, 0.0241, 0.773], ["O", 0.1501, 0.5013, 0.7642], ["O", 0.0296, 0.2954, 0.9191], ["O", 0.8209, 0.6792, 0.6206], ["O", 0.7928, 0.0026, 0.7759], ["O", 0.4056, 0.6423, 0.8565], ["O", 0.2534, 0.8212, 0.7663], ["Si", 0.4352, 0.2923, 0.6575], ["O", 0.9856, 0.7291, 0.8253], ["Ge", 0.8861, 0.7975, 0.8428], ["O", 0.8204, 0.3472, 0.6738], ["Ge", 0.2879, 0.5819, 0.8871], ["O", 0.3633, 0.5212, 0.9129], ["O", 0.7596, 0.4898, 0.7198], ["Ge", 0.0045, 0.2788, 0.8829], ["O", 0.1263, 0.454, 0.8704], ["O", 0.5074, 0.0095, 0.9662], ["O", 0.1622, 0.8433, 0.968], ["O", 0.603, 0.4185, 0.6637], ["O", 0.5408, 0.426, 0.9117], ["Ge", 0.5295, 0.8567, 0.6432], ["Ge", 0.0147, 0.3707, 0.7861], ["O", 0.6386, 0.9302, 0.8505], ["Si", 0.1061, 0.0499, 0.8791], ["O", 0.1742, 0.3679, 0.6213], ["Ge", 0.0786, 0.9619, 0.7371], ["O", 0.0069, 0.5314, 0.9643], ["O", 0.9176, 0.6414, 0.6706], ["O", 0.2497, 0.999, 0.7254], ["O", 0.3403, 0.7067, 0.9625], ["O", 0.9853, 0.1412, 0.6656], ["O", 0.1078, 0.6441, 0.7169], ["O", 0.9834, 0.4832, 0.6217], ["O", 0.1497, 0.0722, 0.913], ["O", 0.9508, 0.7908, 0.7248], ["Ge", 0.5382, 0.7254, 0.7075], ["O", 0.6846, 0.3207, 0.6206], ["Ge", 0.1492, 0.9461, 0.9385], ["Si", 0.0107, 0.0236, 0.682], ["O", 0.7267, 0.4671, 0.808], ["O", 0.6461, 0.6467, 0.7066], ["O", 0.3472, 0.0813, 0.8035]]}, "structure_after_r2scan": {"lattice_angstrom": [[9.228, 5.328, 0.0], [-9.228, 5.328, 0.0], [0.0, 0.0, 46.673]], "sites_fractional": [["Si", 0.999, 0.4982, 0.5866], ["Si", 0.1548, 0.8299, 0.59], ["Si", 0.9967, 0.0004, 0.586], ["Si", 0.1675, 0.3366, 0.5868], ["Si", 0.3385, 0.67, 0.5877], ["Si", 0.3407, 0.1725, 0.5906], ["Si", 0.4946, 0.5013, 0.5881], ["Si", 0.6674, 0.8337, 0.5843], ["Si", 0.4972, 0.994, 0.5885], ["Si", 0.6695, 0.3323, 0.5861], ["Si", 0.829, 0.666, 0.5859], ["Si", 0.8332, 0.1653, 0.5841], ["C", 0.1673, 0.6684, 0.576], ["C", 0.3296, 0.9986, 0.5772], ["C", 0.1698, 0.1679, 0.5755], ["C", 0.3319, 0.502, 0.5731], ["C", 0.5001, 0.8336, 0.5727], ["C", 0.5024, 0.3363, 0.575], ["C", 0.6625, 0.6645, 0.5733], ["C", 0.8329, 0.0007, 0.5719], ["C", 0.6634, 0.1622, 0.5734], ["C", 0.834, 0.5009, 0.5731], ["C", 0.9968, 0.8336, 0.5733], ["C", 0.9996, 0.3327, 0.5728], ["Si", 0.1669, 0.6672, 0.534], ["Si", 0.3321, 0.9996, 0.5346], ["Si", 0.1681, 0.1669, 0.534], ["Si", 0.3333, 0.5007, 0.5331], ["Si", 0.4996, 0.8332, 0.5328], ["Si", 0.5002, 0.3339, 0.5338], ["Si", 0.6652, 0.6654, 0.5329], ["Si", 0.8332, 0.0002, 0.5321], ["Si", 0.6654, 0.1651, 0.533], ["Si", 0.8334, 0.5002, 0.533], ["Si", 0.0, 0.8334, 0.5331], ["Si", 0.0002, 0.3335, 0.5327], ["C", 0.1667, 0.5, 0.5198], ["C", 0.3333, 0.8333, 0.5198], ["C", 0.1667, 1.0, 0.5198], ["C", 0.3333, 0.3333, 0.5198], ["C", 0.5, 0.6667, 0.5198], ["C", 0.5, 0.1667, 0.5198], ["C", 0.6667, 0.5, 0.5198], ["C", 0.8333, 0.8333, 0.5198], ["C", 0.6667, 1.0, 0.5198], ["C", 0.8333, 0.3333, 0.5198], ["C", 0.0, 0.6667, 0.5198], ["C", 0.0, 0.1667, 0.5198], ["Si", 0.1667, 0.5, 0.4793], ["Si", 0.3333, 0.8333, 0.4793], ["Si", 0.1667, 1.0, 0.4793], ["Si", 0.3333, 0.3333, 0.4793], ["Si", 0.5, 0.6667, 0.4793], ["Si", 0.5, 0.1667, 0.4793], ["Si", 0.6667, 0.5, 0.4793], ["Si", 0.8333, 0.8333, 0.4793], ["Si", 0.6667, 1.0, 0.4793], ["Si", 0.8333, 0.3333, 0.4793], ["Si", 0.0, 0.6667, 0.4793], ["Si", 0.0, 0.1667, 0.4793], ["C", 0.1667, 0.6667, 0.4657], ["C", 0.3333, 0.0, 0.4657], ["C", 0.1667, 0.1667, 0.4657], ["C", 0.3333, 0.5, 0.4657], ["C", 0.5, 0.8333, 0.4657], ["C", 0.5, 0.3333, 0.4657], ["C", 0.6667, 0.6667, 0.4657], ["C", 0.8333, 0.0, 0.4657], ["C", 0.6667, 0.1667, 0.4657], ["C", 0.8333, 0.5, 0.4657], ["C", 0.0, 0.8333, 0.4657], ["C", 0.0, 0.3333, 0.4657], ["Si", 0.1667, 0.6667, 0.4253], ["Si", 0.3333, 0.0, 0.4253], ["Si", 0.1667, 0.1667, 0.4253], ["Si", 0.3333, 0.5, 0.4253], ["Si", 0.5, 0.8333, 0.4253], ["Si", 0.5, 0.3333, 0.4253], ["Si", 0.6667, 0.6667, 0.4253], ["Si", 0.8333, 0.0, 0.4253], ["Si", 0.6667, 0.1667, 0.4253], ["Si", 0.8333, 0.5, 0.4253], ["Si", 0.0, 0.8333, 0.4253], ["Si", 0.0, 0.3333, 0.4253], ["C", 1.0, 0.5, 0.4119], ["C", 0.1667, 0.8333, 0.4119], ["C", 0.0, 0.0, 0.4119], ["C", 0.1667, 0.3333, 0.4119], ["C", 0.3333, 0.6667, 0.4119], ["C", 0.3333, 0.1667, 0.4119], ["C", 0.5, 0.5, 0.4119], ["C", 0.6667, 0.8333, 0.4119], ["C", 0.5, 1.0, 0.4119], ["C", 0.6667, 0.3333, 0.4119], ["C", 0.8333, 0.6667, 0.4119], ["C", 0.8333, 0.1667, 0.4119], ["Si", 1.0, 0.5, 0.3714], ["Si", 0.1667, 0.8333, 0.3714], ["Si", 0.0, 0.0, 0.3714], ["Si", 0.1667, 0.3333, 0.3714], ["Si", 0.3333, 0.6667, 0.3714], ["Si", 0.3333, 0.1667, 0.3714], ["Si", 0.5, 0.5, 0.3714], ["Si", 0.6667, 0.8333, 0.3714], ["Si", 0.5, 1.0, 0.3714], ["Si", 0.6667, 0.3333, 0.3714], ["Si", 0.8333, 0.6667, 0.3714], ["Si", 0.8333, 0.1667, 0.3714], ["C", 0.1667, 0.6667, 0.3579], ["C", 0.3333, 0.0, 0.3579], ["C", 0.1667, 0.1667, 0.3579], ["C", 0.3333, 0.5, 0.3579], ["C", 0.5, 0.8333, 0.3579], ["C", 0.5, 0.3333, 0.3579], ["C", 0.6667, 0.6667, 0.3579], ["C", 0.8333, 0.0, 0.3579], ["C", 0.6667, 0.1667, 0.3579], ["C", 0.8333, 0.5, 0.3579], ["C", 0.0, 0.8333, 0.3579], ["C", 0.0, 0.3333, 0.3579], ["H", 0.1667, 0.6667, 0.3349], ["H", 0.3333, 0.0, 0.3349], ["H", 0.1667, 0.1667, 0.3349], ["H", 0.3333, 0.5, 0.3349], ["H", 0.5, 0.8333, 0.3349], ["H", 0.5, 0.3333, 0.3349], ["H", 0.6667, 0.6667, 0.3349], ["H", 0.8333, 0.0, 0.3349], ["H", 0.6667, 0.1667, 0.3349], ["H", 0.8333, 0.5, 0.3349], ["H", 0.0, 0.8333, 0.3349], ["H", 0.0, 0.3333, 0.3349], ["Si", 0.0017, 0.5009, 0.0004], ["Si", 0.1657, 0.8367, 0.0018], ["Si", 0.0008, 0.0002, 0.0004], ["Si", 0.163, 0.3274, 0.999], ["Si", 0.3344, 0.6725, 0.9975], ["Si", 0.3364, 0.1649, 0.9994], ["Si", 0.4998, 0.5005, 0.9975], ["Si", 0.6695, 0.8346, 0.0008], ["Si", 0.503, 0.9988, 0.002], ["Si", 0.6662, 0.3312, 0.0008], ["Si", 0.8329, 0.6629, 1.0], ["Si", 0.8344, 0.1664, 0.0005], ["C", 0.1686, 0.6691, 0.013], ["C", 0.3354, 0.0002, 0.0142], ["C", 0.1703, 0.1652, 0.0134], ["C", 0.3323, 0.5013, 0.0104], ["C", 0.5006, 0.8316, 0.0135], ["C", 0.4998, 0.335, 0.0127], ["C", 0.6664, 0.6646, 0.0125], ["C", 0.8348, 0.0004, 0.0142], ["C", 0.6683, 0.1666, 0.0143], ["C", 0.8332, 0.4978, 0.0136], ["C", 0.9968, 0.8319, 0.0138], ["C", 0.001, 0.3344, 0.0136], ["Si", 0.1676, 0.6669, 0.0536], ["Si", 0.3335, 0.0003, 0.0542], ["Si", 0.1678, 0.1664, 0.0536], ["Si", 0.333, 0.5004, 0.0526], ["Si", 0.4995, 0.8325, 0.0539], ["Si", 0.4994, 0.3339, 0.0534], ["Si", 0.6665, 0.6658, 0.0534], ["Si", 0.8337, 0.0001, 0.0541], ["Si", 0.6674, 0.1668, 0.0543], ["Si", 0.8331, 0.4993, 0.0539], ["Si", 0.9987, 0.8331, 0.054], ["Si", 0.0001, 0.3336, 0.0537], ["C", 0.1667, 0.5, 0.0673], ["C", 0.3333, 0.8333, 0.0673], ["C", 0.1667, 1.0, 0.0673], ["C", 0.3333, 0.3333, 0.0673], ["C", 0.5, 0.6667, 0.0673], ["C", 0.5, 0.1667, 0.0673], ["C", 0.6667, 0.5, 0.0673], ["C", 0.8333, 0.8333, 0.0673], ["C", 0.6667, 1.0, 0.0673], ["C", 0.8333, 0.3333, 0.0673], ["C", 0.0, 0.6667, 0.0673], ["C", 0.0, 0.1667, 0.0673], ["Si", 0.1667, 0.5, 0.1079], ["Si", 0.3333, 0.8333, 0.1079], ["Si", 0.1667, 1.0, 0.1079], ["Si", 0.3333, 0.3333, 0.1079], ["Si", 0.5, 0.6667, 0.1079], ["Si", 0.5, 0.1667, 0.1079], ["Si", 0.6667, 0.5, 0.1079], ["Si", 0.8333, 0.8333, 0.1079], ["Si", 0.6667, 1.0, 0.1079], ["Si", 0.8333, 0.3333, 0.1079], ["Si", 0.0, 0.6667, 0.1079], ["Si", 0.0, 0.1667, 0.1079], ["C", 0.1667, 0.6667, 0.1214], ["C", 0.3333, 0.0, 0.1214], ["C", 0.1667, 0.1667, 0.1214], ["C", 0.3333, 0.5, 0.1214], ["C", 0.5, 0.8333, 0.1214], ["C", 0.5, 0.3333, 0.1214], ["C", 0.6667, 0.6667, 0.1214], ["C", 0.8333, 0.0, 0.1214], ["C", 0.6667, 0.1667, 0.1214], ["C", 0.8333, 0.5, 0.1214], ["C", 0.0, 0.8333, 0.1214], ["C", 0.0, 0.3333, 0.1214], ["Si", 0.1667, 0.6667, 0.1619], ["Si", 0.3333, 0.0, 0.1619], ["Si", 0.1667, 0.1667, 0.1619], ["Si", 0.3333, 0.5, 0.1619], ["Si", 0.5, 0.8333, 0.1619], ["Si", 0.5, 0.3333, 0.1619], ["Si", 0.6667, 0.6667, 0.1619], ["Si", 0.8333, 0.0, 0.1619], ["Si", 0.6667, 0.1667, 0.1619], ["Si", 0.8333, 0.5, 0.1619], ["Si", 0.0, 0.8333, 0.1619], ["Si", 0.0, 0.3333, 0.1619], ["C", 1.0, 0.5, 0.1752], ["C", 0.1667, 0.8333, 0.1752], ["C", 0.0, 0.0, 0.1752], ["C", 0.1667, 0.3333, 0.1752], ["C", 0.3333, 0.6667, 0.1752], ["C", 0.3333, 0.1667, 0.1752], ["C", 0.5, 0.5, 0.1752], ["C", 0.6667, 0.8333, 0.1752], ["C", 0.5, 1.0, 0.1752], ["C", 0.6667, 0.3333, 0.1752], ["C", 0.8333, 0.6667, 0.1752], ["C", 0.8333, 0.1667, 0.1752], ["Si", 1.0, 0.5, 0.2158], ["Si", 0.1667, 0.8333, 0.2158], ["Si", 0.0, 0.0, 0.2158], ["Si", 0.1667, 0.3333, 0.2158], ["Si", 0.3333, 0.6667, 0.2158], ["Si", 0.3333, 0.1667, 0.2158], ["Si", 0.5, 0.5, 0.2158], ["Si", 0.6667, 0.8333, 0.2158], ["Si", 0.5, 1.0, 0.2158], ["Si", 0.6667, 0.3333, 0.2158], ["Si", 0.8333, 0.6667, 0.2158], ["Si", 0.8333, 0.1667, 0.2158], ["C", 0.1667, 0.6667, 0.2293], ["C", 0.3333, 0.0, 0.2293], ["C", 0.1667, 0.1667, 0.2293], ["C", 0.3333, 0.5, 0.2293], ["C", 0.5, 0.8333, 0.2293], ["C", 0.5, 0.3333, 0.2293], ["C", 0.6667, 0.6667, 0.2293], ["C", 0.8333, 0.0, 0.2293], ["C", 0.6667, 0.1667, 0.2293], ["C", 0.8333, 0.5, 0.2293], ["C", 0.0, 0.8333, 0.2293], ["C", 0.0, 0.3333, 0.2293], ["H", 0.1667, 0.6667, 0.2522], ["H", 0.3333, 0.0, 0.2522], ["H", 0.1667, 0.1667, 0.2522], ["H", 0.3333, 0.5, 0.2522], ["H", 0.5, 0.8333, 0.2522], ["H", 0.5, 0.3333, 0.2522], ["H", 0.6667, 0.6667, 0.2522], ["H", 0.8333, 0.0, 0.2522], ["H", 0.6667, 0.1667, 0.2522], ["H", 0.8333, 0.5, 0.2522], ["H", 0.0, 0.8333, 0.2522], ["H", 0.0, 0.3333, 0.2522], ["Ge", 0.3688, 0.8903, 0.7915], ["Ge", 0.9654, 0.0074, 0.7944], ["Ge", 0.9065, 0.5204, 0.805], ["O", 0.3542, 0.1541, 0.9636], ["O", 0.0007, 0.0064, 0.9652], ["Ge", 0.839, 0.0064, 0.6435], ["O", 0.8173, 0.1772, 0.8735], ["O", 0.5732, 0.1725, 0.9148], ["Ge", 0.6501, 0.7696, 0.7695], ["O", 0.0289, 0.724, 0.9194], ["O", 0.6291, 0.8265, 0.7354], ["O", 0.6934, 0.6106, 0.8448], ["O", 0.7251, 0.6567, 0.7653], ["O", 0.9897, 0.4196, 0.8142], ["O", 0.0505, 0.1936, 0.7986], ["O", 0.8308, 0.6462, 0.9647], ["O", 0.3714, 0.6822, 0.623], ["O", 0.6771, 0.8497, 0.6198], ["O", 0.6552, 0.6811, 0.9186], ["O", 0.4978, 0.7104, 0.6702], ["O", 0.9596, 0.8347, 0.8738], ["Si", 0.5188, 0.5246, 0.9277], ["O", 0.735, 0.1385, 0.8173], ["O", 0.4518, 0.2922, 0.8366], ["O", 0.8424, 0.1677, 0.6211], ["O", 0.2231, 0.0168, 0.8562], ["O", 0.3722, 0.1952, 0.6255], ["O", 0.0202, 0.0293, 0.7169], ["O", 0.048, 0.1144, 0.8667], ["O", 0.8435, 0.4505, 0.9174], ["O", 0.5096, 0.0633, 0.8568], ["Ge", 0.8397, 0.3242, 0.6366], ["Ge", 0.3138, 0.4648, 0.6447], ["O", 0.0722, 0.9642, 0.7733], ["O", 0.871, 0.8545, 0.6663], ["O", 0.3329, 0.9274, 0.9237], ["Ge", 0.7767, 0.6235, 0.7313], ["Ge", 0.2854, 0.9671, 0.6891], ["O", 0.2628, 0.6712, 0.901], ["Ge", 0.9785, 0.1471, 0.9472], ["O", 0.7078, 0.3679, 0.8669], ["Ge", 0.6352, 0.4237, 0.84], ["O", 0.6846, 0.9799, 0.6633], ["O", 0.9686, 0.9907, 0.6204], ["Ge", 0.4858, 0.7393, 0.833], ["O", 0.8567, 0.0011, 0.9202], ["Ge", 0.7118, 0.0833, 0.7824], ["O", 0.3685, 0.6241, 0.7189], ["O", 0.2068, 0.5129, 0.667], ["O", 0.5491, 0.866, 0.9155], ["Ge", 0.6725, 0.3533, 0.904], ["O", 0.3185, 0.8251, 0.6811], ["O", 0.1147, 0.8133, 0.625], ["Ge", 0.7631, 0.4546, 0.6816], ["Ge", 0.5102, 0.1518, 0.95], ["Ge", 0.3891, 0.1042, 0.8394], ["O", 0.8478, 0.2322, 0.7646], ["Ge", 0.3737, 0.7868, 0.9291], ["O", 0.417, 0.1363, 0.6778], ["Ge", 0.2524, 0.6402, 0.6938], ["O", 0.6539, 0.3139, 0.9657], ["O", 0.8382, 0.1598, 0.9656], ["O", 0.5348, 0.7, 0.7983], ["O", 0.6642, 0.8321, 0.9665], ["O", 0.5006, 0.5008, 0.9621], ["Ge", 0.1189, 0.6022, 0.7539], ["Ge", 0.9253, 0.5843, 0.9433], ["Ge", 0.9525, 0.7596, 0.646], ["O", 0.1241, 0.9474, 0.6732], ["O", 0.3327, 0.3393, 0.6673], ["Ge", 0.6949, 0.8542, 0.9302], ["O", 0.4731, 0.5014, 0.623], ["O", 0.4955, 0.9715, 0.6235], ["O", 0.3604, 0.7902, 0.8215], ["O", 0.1389, 0.296, 0.9652], ["O", 0.9511, 0.5666, 0.7686], ["Ge", 0.6732, 0.0657, 0.8521], ["O", 0.8869, 0.8846, 0.8212], ["O", 0.5358, 0.969, 0.7716], ["O", 0.1452, 0.4568, 0.7642], ["O", 0.039, 0.27, 0.9179], ["O", 0.8167, 0.6663, 0.6206], ["O", 0.7885, 0.959, 0.7781], ["O", 0.4049, 0.592, 0.8551], ["O", 0.244, 0.7766, 0.7662], ["Si", 0.4327, 0.2702, 0.6574], ["O", 0.9776, 0.6752, 0.8263], ["Ge", 0.8779, 0.7452, 0.8429], ["O", 0.8208, 0.3284, 0.673], ["Ge", 0.2847, 0.535, 0.8857], ["O", 0.3668, 0.4926, 0.9132], ["O", 0.7585, 0.4596, 0.7194], ["Ge", 0.9991, 0.2329, 0.8826], ["O", 0.1275, 0.4038, 0.8684], ["O", 0.5106, 0.0048, 0.9667], ["O", 0.1531, 0.8444, 0.9674], ["O", 0.5981, 0.3975, 0.6647], ["O", 0.5482, 0.4075, 0.9115], ["Ge", 0.5308, 0.8443, 0.6424], ["Ge", 0.0097, 0.3246, 0.7859], ["O", 0.6366, 0.8858, 0.849], ["Si", 0.0947, 0.0006, 0.8778], ["O", 0.1707, 0.3518, 0.6214], ["Ge", 0.0793, 0.9302, 0.7373], ["O", 0.0052, 0.5121, 0.9654], ["O", 0.9143, 0.6211, 0.6708], ["O", 0.2531, 0.9749, 0.726], ["O", 0.3372, 0.6927, 0.962], ["O", 0.9824, 0.1221, 0.668], ["O", 0.1074, 0.6044, 0.7167], ["O", 0.986, 0.4785, 0.6218], ["O", 0.1449, 0.0234, 0.9111], ["O", 0.9575, 0.7548, 0.7266], ["Ge", 0.5473, 0.7052, 0.7062], ["O", 0.6876, 0.3179, 0.6207], ["Ge", 0.1582, 0.8932, 0.932], ["Si", 0.0075, 0.0006, 0.6828], ["O", 0.7184, 0.4184, 0.8075], ["O", 0.6539, 0.6242, 0.7056], ["O", 0.3554, 0.0375, 0.8036]]}, "definitions": "The barrier for holes is the channel's valence edge less the insulator's, and that for electrons is the insulator's conduction edge less the channel's. By our own rule, the glass's valence edge passes over one filled level for every 20 anions, which in oxides usually puts it 0.2 to 0.7 eV under the highest, and with nitrogen can put it further. Its conduction edge passes over up to as many empty levels that are spread over fewer than ten atoms.", "run_times": ["r²SCAN and HSE06 on the channel's crystal (8 atoms): 8 s on 16 vCPUs (Intel Xeon).", "melt, quench and vibrations of the glass with PET-MAD, 6 runs (114 atoms): 1,705 to 5,040 s each on 4 vCPUs (AMD EPYC, Intel Xeon).", "r²SCAN relaxation of the glass in the DFT code, 6 runs (114 atoms): 172 to 354 s each on 16 vCPUs (AMD EPYC, Intel Xeon).", "levels of the glass in the DFT code, once with HSE06 and twice with dielectric-dependent PBE0, 6 runs (114 atoms): 438 to 730 s each on 16 vCPUs (AMD EPYC, Intel Xeon).", "melt and quench of the insulator on the channel with PET-MAD, 10 runs (288 atoms): 1,258 to 2,135 s each on 16 vCPUs (AMD EPYC).", "r²SCAN relaxation of the stack in the DFT code, 10 runs (384 atoms): 231 to 1,020 s each on 16 vCPUs (Intel Xeon)."]}